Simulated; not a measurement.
{"formula": "Cu2Au5Ga", "space_group": "I4/mmm", "property": "Bader charges", "method": {"name": "r²SCAN, with Bader's analysis of the density", "program": "our DFT code", "known_error": "In our tests on over 100 crystals, our DFT code's and VASP's mean charges of an element differed by 0.01 e in the median, and by about 0.3 e at most, in perchlorates, where our DFT code's match a calculation with all the electrons."}, "notes": ["Sites are numbered by element in the order of the structure's list, and are given only where an element's atoms differ by 0.05 e or more.", "A Bader charge is not an oxidation state: in a salt it's usually smaller, and in an alloy it also counts how the atoms share the space.", "Our own script averages the atoms' charges, and gives any maximum of the density on a bond between two like atoms of a non-metal or metalloid to those atoms.", "Electrons between the atoms, as in an electride, count as an atom's unless the density has a maximum there.", "The values leave out spin–orbit coupling."], "structure": {"cell": {"a": 5.729, "c": 7.748}, "sites": [["Cu", "4c", 0, 0.5, 0], ["Au", "2a", 0, 0, 0], ["Au", "8f", 0.25, 0.25, 0.25], ["Ga", "2b", 0, 0, 0.5]], "relaxed_in": "r²SCAN", "starting_structure": "a calculated one from the Alexandria database"}, "values": {"mean_charges_e": {"Cu": 0.37, "Au": -0.27, "Ga": 0.61}, "charges_of_unlike_sites_e": {"Au1": -0.13, "Au2": -0.3}, "mean_basin_volumes_Å3": {"Cu": 11.6, "Au": 18.2, "Ga": 13.1}}, "ground_state": {"method": "r²SCAN", "program": "our DFT code", "energy_above_hull_meV_per_atom": 49, "magnetic_order": "none"}, "run_times": {"this_property": ["Our DFT code, r²SCAN single point with Bader charges (8 atoms, 9×9×9 k-mesh): 23 s on 4 vCPUs (AMD EPYC)."]}}